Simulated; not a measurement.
{"formula": "Pb2InGaS5", "space_group": "Cmc2_1", "property": "Bader charges", "method": {"name": "r²SCAN, with Bader's analysis of the density", "program": "our DFT code", "known_error": "In our tests on over 100 crystals, our DFT code's and VASP's mean charges of an element differed by 0.01 e in the median, and by about 0.3 e at most, in perchlorates, where our DFT code's match a calculation with all the electrons."}, "notes": ["Sites are numbered by element in the order of the structure's list, and are given only where an element's atoms differ by 0.05 e or more.", "A Bader charge is not an oxidation state: in a salt it's usually smaller, and in an alloy it also counts how the atoms share the space.", "Our own script averages the atoms' charges, and gives any maximum of the density on a bond between two like atoms of a non-metal or metalloid to those atoms.", "The values leave out spin–orbit coupling.", "The remaining notes are on the crystal's structure and ground state.", "Without spin–orbit coupling, the gap in r²SCAN of a compound of Pb, Bi or Po can be far wider than the real one, as it is in PbTe and Bi₂Te₃.", "With spin–orbit coupling a gap in r²SCAN is usually too narrow, so it needn't be nearer the real one than the gap without."], "structure": {"cell": {"a": 3.832, "b": 17.528, "c": 12.62}, "sites": [["Pb", "4a", 0, 0.1261, 0], ["Pb", "4a", 0, 0.1256, 0.3485], ["In", "4a", 0, 0.2038, 0.6414], ["Ga", "4a", 0, 0.4456, 0.2393], ["S", "4a", 0, 0.0434, 0.6348], ["S", "4a", 0, 0.2904, 1], ["S", "4a", 0, 0.3177, 0.2836], ["S", "4a", 0, 0.3509, 0.6575], ["S", "4a", 0, 0.4895, 0.891]], "relaxed_in": "r²SCAN", "starting_structure": "a calculated one from the Alexandria database"}, "values": {"mean_charges_e": {"Pb": 1.11, "In": 1.43, "Ga": 1.3, "S": -0.99}, "charges_of_unlike_sites_e": {"S1": -0.96, "S2": -1.02, "S3": -1.01, "S4": -1.0, "S5": -0.96}, "mean_basin_volumes_Å3": {"Pb": 24.4, "In": 15.2, "Ga": 12.3, "S": 27.1}}, "ground_state": {"method": "r²SCAN", "program": "our DFT code", "energy_above_hull_meV_per_atom": 3, "magnetic_order": "none"}, "run_times": {"this_property": ["Our DFT code, r²SCAN single point with Bader charges (18 atoms, 120 k-points): 2.0 min on 4 vCPUs (Intel Xeon)."]}}